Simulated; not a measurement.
{"formula": "FeSO4·H2O", "space_group": "C2/c", "property": "effective masses", "method": {"name": "r²SCAN+U without spin–orbit coupling or phonons, as the bare bands' conductivity masses, averaged over each edge's carriers at 300 K", "program": "The DFT code and BoltzTraP2 26.3.1"}, "notes": ["A carrier's mass is the harmonic mean over directions.", "The distance to the next band is the least at one k-point, among the states within 0.1 eV of the edge.", "The moments are held in their order, which a real crystal may have lost at 300 K. Another order, even of nearly the same energy, can halve or double a heavy mass.", "Values are capped at 50 mₑ. A heavier mass is only rough, and the interpolation's noise can make it far too light.", "These masses can depend strongly on the U, and with the same U two codes differed by a quarter in one of our tests. Real carriers in such a crystal may hop as small polarons, which are left out.", "The remaining notes are on the crystal's structure and ground state.", "In our tests on oxides, the gap in r²SCAN with a U missed measured ones by 0.5 eV on average, and was about as often too wide as too narrow.", "r²SCAN+U can choose the wrong magnetic order, or give one to a crystal that really has none."], "caution": "Some of these results are doubtful; see the notes after them.", "structure": {"cell": {"a": 6.983, "b": 7.675, "c": 7.635, "beta": 116.04}, "sites": [["Fe", "4c", 0.25, 0.25, 0], ["H", "8f", 0.0859, 0.033, 0.7073], ["S", "4e", 0, 0.4097, 0.25], ["O", "4e", 0, 0.8923, 0.25], ["O", "8f", 0.0158, 0.3014, 0.0986], ["O", "8f", 0.1925, 0.4759, 0.8383]], "relaxed_in": "r²SCAN+U (U = 2.5 eV on Fe)", "starting_structure": "a measured one from the Crystallography Open Database"}, "values": {"electron_mass_mₑ": 42, "electron_masses_by_direction_mₑ": {"along b": 31, "at 17° from c": 36, "at 17° from the normal to the bc plane": "over 50"}, "electron_density_of_states_mass_mₑ": 20, "effective_density_of_conduction_states_at_300_K_per_cm3": 2.3e+21, "distance_to_the_next_conduction_band_of_its_spin_eV": 0.0, "hole_mass_mₑ": "over 50", "hole_masses_by_direction_mₑ": {"at 5° from [10−1]": "over 50", "along b": "over 50", "along [101]": "over 50"}, "hole_density_of_states_mass_mₑ": 42, "effective_density_of_valence_states_at_300_K_per_cm3": 6.9e+21, "distance_to_the_next_valence_band_of_its_spin_eV": 0.0}, "ground_state": {"method": "r²SCAN+U", "program": "dft", "energy_above_hull_meV_per_atom": 0, "magnetic_order": "antiferromagnetic"}, "notes_on_the_results": {"notes": ["Electrons: 30.7 mₑ along b, 36.3 at 17° from c and 90 at 17° from the normal to the bc plane, with a harmonic mean of 42.1. Their density-of-states mass, with all bands and valleys, is 20.5 mₑ. At the edge's own wavevector, the next band of its spin lies 0.10 eV higher. Among the states within 0.1 eV of the edge, that vertical distance falls to zero.", "Holes: 250 mₑ at 5° from [10−1], 430 along b and 780 along [101], with a harmonic mean of 400. Their density-of-states mass, with all bands and valleys, is 42.2 mₑ. At the edge's own wavevector, the next band of its spin lies 0.02 eV lower. Among the states within 0.1 eV of the edge, that vertical distance falls to zero.", "The magnetic cell is twice as large as the crystal's primitive cell. That folds the bands, so the next band can be the same one, brought from another wavevector."], "on_the_method": {"known_error": "We have no test on magnets or on bands as narrow as its electrons' and holes', whose masses depend strongly on the functional and the U, and whose real carriers often hop as small polarons."}}, "run_times": {"this_property": ["r²SCAN+U single point with band energies, 5 runs (36 atoms, 120 k-points, spin-polarised): from 16 s (bands at 1 k-point) to 85 s (bands at 320 k-points) on 16 vCPUs (AMD EPYC), summing to 4.0 min.", "BoltzTraP2, band interpolation and Boltzmann transport (36 atoms, 14 bands, 102 irreducible k-points): 4 s on 4 vCPUs (Intel Xeon).", "Together these used 65 vCPU-minutes."]}}